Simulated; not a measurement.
{"formula": "YMn6In6", "space_group": "Imm2", "property": "electric field gradients and quadrupole couplings", "method": {"name": "r²SCAN", "program": "dft", "known_error": "In our tests on 74 crystals, none a known magnet or with a U, 83 quadrupole couplings lay typically 10% from the measured ones, but small ones can be far off, and in four salts with nearly degenerate d orbitals Fe's Mössbauer splittings were mostly 1.6 to 3 times too large."}, "notes": ["The gradients are for atoms at rest. Vzz is the tensor's principal value of largest size. A coupling is the size of eQVzz/h, for the isotope's tabulated quadrupole moment Q (Stone, IAEA, INDC(NDS)-0833, 2021). A site's number counts its element's sites in the structure's order.", "Spin–orbit coupling is left out, which can move the gradients at and beside In. In our tests it moved some heavy elements' by next to nothing, and Bi's in Bi₂Se₃ by over half.", "The gradients are those of the magnetic state, whose order, uneven filling of the orbitals or slight distortion can give a site a gradient or an asymmetry that the structure's symmetry forbids. Where it makes a site's atoms differ, the largest is given. An NQR line leaves out the hyperfine field of that order, which would split it.", "The remaining notes are on the crystal's structure and ground state.", "A non-collinear magnetic order, of which none was calculated, may be lower.", "r²SCAN can give a metal moments that are too large, or that the real one lacks, and can choose the wrong order.", "r²SCAN's large moments on Mn made several metals' volumes over 5% too large in our tests."], "caution": "Some of these results are doubtful; see the notes after them.", "structure": {"cell": {"a": 9.403, "b": 9.652, "c": 5.614}, "sites": [["Y", "2a", 0, 0, 0], ["Mn", "4c", 0.2434, 0, 0.4925], ["Mn", "8e", 0.2491, 0.2539, 0.7575], ["In", "4c", 0.3389, 0, 0.9835], ["In", "4d", 0, 0.1708, 0.5056], ["In", "4d", 0, 0.343, 0.0146]], "relaxed_in": "r²SCAN", "starting_structure": "a guess, made by putting other elements into a known structure and scaling its cell"}, "values": {"sites": {"Y": {"Vzz_1e21_V_per_m2": 1.63, "asymmetry": 0.22}, "Mn1": {"Vzz_1e21_V_per_m2": -3.16, "asymmetry": 0.6, "isotope": "55Mn", "quadrupole_coupling_size_MHz": 25.2, "highest_NQR_line_MHz": 7.12}, "Mn2": {"Vzz_1e21_V_per_m2": -4.11, "asymmetry": 0.43, "isotope": "55Mn", "quadrupole_coupling_size_MHz": 32.8, "highest_NQR_line_MHz": 9.52}, "In1": {"Vzz_1e21_V_per_m2": 0.85, "asymmetry": 0.68, "Vzz_axis": "at 61° to its shortest bond (to Mn)", "isotope": "115In", "quadrupole_coupling_size_MHz": 15.9, "highest_NQR_line_MHz": 2.56}, "In2": {"Vzz_1e21_V_per_m2": 12.9, "asymmetry": 0.96, "Vzz_axis": "along b", "isotope": "115In", "quadrupole_coupling_size_MHz": 242, "highest_NQR_line_MHz": 37.1}, "In3": {"Vzz_1e21_V_per_m2": -16.1, "asymmetry": 0.95, "Vzz_axis": "along a", "isotope": "115In", "quadrupole_coupling_size_MHz": 301, "highest_NQR_line_MHz": 46.3}}}, "ground_state": {"method": "r²SCAN", "program": "dft", "energy_above_hull_meV_per_atom": 13, "magnetic_order": "antiferromagnetic"}, "notes_on_the_results": {"notes": ["By Löwdin's projections, In1's p orbital along the axis of Vzz holds 0.80 electrons, and the two across it 0.84 each on average; In2's p orbital along the axis of Vzz holds 0.71 electrons, and the two across it 0.97 each on average; In3's p orbital along the axis of Vzz holds 1.05 electrons, and the two across it 0.71 each on average. These counts move charge from anions to cations, so they compare only between sites with like neighbours, and to about 0.03 electron. In our tests such counts followed large changes of a gradient, but not always those of about 10%.", "At Y, Mn1 and Mn2, a coarser mesh of k-points may change the gradient by up to a quarter, or by 0.04 × 10²¹ V/m² where it is small.", "Where the asymmetry is near 1, Vzz's sign and axis say little.", "The remaining notes are on the crystal's structure and ground state.", "The crystal's relaxation began in space group Immm with 13 atoms in the primitive cell, and didn't keep that symmetry.", "Against the structure on which the magnetic orders were first compared, the lowest one's relaxation shifts atoms by up to 0.12 Å."]}, "run_times": {"this_property": ["r²SCAN single point with electric field gradients, 2 runs (26 atoms, spin-polarised): 2.1 min (108 k-points) and 3.9 min (192 k-points) on 16 vCPUs (AMD EPYC).", "r²SCAN single point (26 atoms, 180 k-points, spin-polarised): 4.0 min on 16 vCPUs (AMD EPYC).", "Together these used 2.7 vCPU-hours."]}}